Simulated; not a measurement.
{"material": "amorphous Y₄₀Al₃₅Hf₂₅ oxide", "family": "amorphous high-κ oxides", "design": {"base": "Y", "second": "Al", "second_percent": 35, "third": "Hf", "third_percent": 25, "fourth": null, "fourth_percent": 0, "nitrogen": 0}, "nominal_atomic_percent": {"Al": 13.33, "Hf": 9.52, "O": 61.9, "Y": 15.24}, "method": "One cell of this glass, which learned potentials quenched from the melt and DFT then relaxed. One cell's values scatter about the glass's. Springs kept the hot anions from pairing. So fast a quench leaves more disorder than a real glass has, and the composition may really crystallise or unmix. VASP then calculated the cells in r²SCAN+rVV10 at one k-point, without spin. A cell counts as relaxed if no force is over 0.15 eV/Å. A learned potential proposes how the ions follow a strain or a field, and directions in which it slides are pinned. That can leave one cell's modulus a fifth too high. The moduli are Voigt's averages, an upper bound. Neighbours are counted within 1.32 times the cation's usual distance to its three nearest anions, and their means are over the cations. The mean bond length averages each kind of bond's median. The formation energy is from the elements' crystals and molecules, whose runs had their own cutoff and k-meshes, with no correction. The electrons' responses are plain r²SCAN's. The spectrum is of independent electrons on a finer mesh, with the empty bands raised by HSE06's shift. Tauc's line is fitted where α is 30,000 to 200,000 per cm, and no gap is given where it ends well below the cells' lowest transitions. The index is at 633 nm, from ε∞ in a finite field, with that spectrum's dispersion.", "check_against_measurements": {"summary": "Against measurements on dense films and bulk glasses of oxides and oxynitrides, this method's mean error, and its root-mean-square error in a change, were: density 1% low and 5% (45 cases); Young's modulus 18% low and 21% (29 cases); index 1% high and 3% (34 cases); dielectric constant κ 3% low and 37% (76 cases); Tauc gap 13% low and 23% (31 cases, and 1 with no value). Over amorphous materials of all sorts, they were 1% high and 2% for 50 bond lengths, and 1% high and 13% for 53 coordination numbers. No formation energy or thermal conductivity was compared.", "properties": {"density": {"bar": "met", "least_change_taken_as_resolved": "12%"}, "Young's modulus": {"bar": "missed, with an error in a change of 21% (23% among films), against a bar of 11% and 64% for predicting no change", "least_change_taken_as_resolved": "26%"}, "refractive index": {"bar": "missed, with an error in a change of 4.1% among films, against a bar of 3.5% and 19% for predicting no change", "least_change_taken_as_resolved": "7%"}, "dielectric constant κ": {"bar": "missed, with an error in a change of 37% (45% among films), against a bar of 15% and 90% for predicting no change", "least_change_taken_as_resolved": "57%"}, "Tauc gap": {"bar": "missed, with an error in a change of 23%, against a bar of 9% and 39% for predicting no change", "least_change_taken_as_resolved": "26%"}, "mean bond length": {"bar": "missed, with an error in a change of 2.7% among films, against a bar of 2% and 22% for predicting no change", "least_change_taken_as_resolved": "4%"}, "mean coordination number": {"bar": "missed, with an error in a change of 13% (15% among films), against a bar of 10% and 69% for predicting no change", "least_change_taken_as_resolved": "17%"}}}, "atoms_in_the_cell": {"Al": 13, "Hf": 9, "O": 60, "Y": 15}, "density_g_per_cm3": 5.776, "youngs_modulus_gpa": 139.979, "mean_coordination": 5.811, "mean_bond_length_angstrom": 2.118, "formation_energy_ev_per_atom": -3.622, "bulk_modulus_gpa": 123.283, "shear_modulus_gpa": 53.396, "failures": [], "structure_from_the_learned_potential": {"cubic_cell_side_angstrom": 10.7, "positions_angstrom": {"Al": [[6.216, 6.793, 5.229], [3.13, 5.004, 10.247], [10.334, 9.665, 10.247], [2.854, 2.921, 1.749], [5.887, 5.133, 9.895], [5.445, 1.907, 0.3], [7.594, 10.538, 9.365], [7.216, 8.84, 3.593], [6.609, 6.356, 1.799], [7.277, 3.36, 2.041], [1.226, 5.418, 3.72], [0.084, 5.263, 6.193], [0.598, 4.008, 8.853]], "Hf": [[10.487, 0.929, 7.373], [10.567, 9.906, 4.041], [9.286, 6.457, 10.338], [8.215, 3.485, 5.516], [8.039, 5.895, 7.405], [10.631, 8.316, 6.965], [5.738, 8.691, 7.396], [3.671, 0.061, 7.284], [2.302, 2.387, 4.945]], "O": [[6.159, 3.392, 10.326], [4.393, 5.048, 8.932], [6.305, 0.464, 10.446], [6.677, 7.082, 3.436], [9.685, 6.756, 6.026], [3.277, 8.894, 0.78], [1.19, 2.036, 6.493], [8.567, 2.713, 0.948], [10.295, 4.509, 4.641], [1.78, 3.785, 3.365], [1.526, 6.095, 5.32], [6.172, 4.722, 2.341], [2.712, 6.393, 3.069], [5.668, 6.564, 0.32], [7.129, 10.615, 3.87], [1.176, 10.364, 10.682], [3.943, 8.875, 6.367], [3.64, 3.97, 5.749], [3.752, 1.609, 0.676], [4.265, 9.215, 8.838], [10.634, 2.317, 8.899], [9.423, 4.403, 7.144], [8.305, 1.008, 8.256], [7.588, 5.447, 9.434], [6.136, 6.704, 7.163], [6.198, 1.922, 1.98], [7.499, 5.512, 5.326], [9.265, 1.877, 5.951], [3.836, 1.259, 5.68], [1.114, 8.975, 5.416], [4.504, 6.474, 5.023], [1.231, 4.811, 7.467], [8.303, 6.283, 1.404], [3.788, 2.505, 3.237], [1.282, 0.974, 3.885], [10.122, 4.746, 9.941], [8.321, 3.425, 3.458], [5.839, 0.006, 7.102], [2.393, 6.567, 10.234], [6.941, 8.942, 9.017], [1.861, 0.03, 8.071], [4.035, 1.653, 8.498], [7.061, 3.855, 7.442], [9.029, 8.563, 3.642], [3.541, 4.431, 1.182], [9.689, 10.069, 6.026], [10.346, 9.706, 8.477], [0.14, 6.013, 2.475], [10.587, 7.977, 0.045], [6.758, 8.547, 5.474], [8.817, 10.334, 10.63], [6.744, 9.072, 1.826], [6.53, 2.265, 5.379], [2.067, 3.731, 9.734], [1.21, 9.011, 2.813], [9.702, 0.579, 2.786], [1.365, 2.105, 1.282], [3.916, 9.999, 3.401], [1.595, 7.56, 7.687], [9.225, 7.19, 8.447]], "Y": [[4.198, 4.824, 3.494], [1.619, 7.304, 1.434], [2.106, 1.573, 9.758], [7.841, 0.361, 1.716], [5.189, 0.977, 3.873], [10.4, 2.611, 2.652], [5.118, 2.926, 7.066], [5.362, 8.872, 0.149], [2.232, 8.689, 9.413], [7.657, 0.322, 5.976], [2.362, 10.66, 1.949], [2.984, 8.291, 4.445], [3.062, 5.906, 6.922], [9.036, 6.304, 3.661], [8.402, 3.137, 9.373]]}}, "structure_relaxed_by_dft": {"cubic_cell_side_angstrom": 10.691, "positions_angstrom": {"Al": [[6.207, 6.779, 5.229], [3.128, 4.999, 10.233], [10.322, 9.651, 10.243], [2.841, 2.923, 1.758], [5.886, 5.128, 9.888], [5.435, 1.906, 0.296], [7.586, 10.525, 9.359], [7.209, 8.827, 3.598], [6.602, 6.369, 1.793], [7.266, 3.361, 2.042], [1.218, 5.404, 3.711], [0.094, 5.258, 6.181], [0.598, 4.006, 8.834]], "Hf": [[10.495, 0.93, 7.367], [10.569, 9.908, 4.038], [9.279, 6.452, 10.32], [8.206, 3.479, 5.519], [8.031, 5.887, 7.396], [10.612, 8.307, 6.959], [5.726, 8.681, 7.382], [3.662, 0.052, 7.28], [2.304, 2.399, 4.947]], "O": [[6.15, 3.385, 10.301], [4.396, 5.044, 8.917], [6.3, 0.464, 10.435], [6.659, 7.074, 3.439], [9.681, 6.743, 6.013], [3.265, 8.888, 0.774], [1.181, 2.087, 6.491], [8.558, 2.724, 0.946], [10.303, 4.496, 4.624], [1.787, 3.777, 3.348], [1.533, 6.085, 5.305], [6.172, 4.727, 2.328], [2.709, 6.375, 3.062], [5.655, 6.562, 0.314], [7.121, 10.599, 3.874], [1.165, 10.366, 10.674], [3.94, 8.866, 6.349], [3.643, 3.958, 5.745], [3.745, 1.606, 0.687], [4.25, 9.21, 8.817], [10.622, 2.319, 8.89], [9.422, 4.404, 7.132], [8.306, 0.995, 8.248], [7.583, 5.454, 9.426], [6.122, 6.693, 7.153], [6.191, 1.922, 1.977], [7.494, 5.502, 5.318], [9.27, 1.874, 5.94], [3.824, 1.26, 5.687], [1.114, 8.961, 5.412], [4.494, 6.461, 5.023], [1.232, 4.83, 7.463], [8.296, 6.299, 1.394], [3.785, 2.498, 3.24], [1.278, 0.958, 3.909], [10.121, 4.744, 9.928], [8.303, 3.424, 3.461], [5.831, 0.005, 7.078], [2.393, 6.561, 10.207], [6.93, 8.935, 8.997], [1.834, 0.06, 8.038], [4.043, 1.626, 8.512], [7.067, 3.855, 7.434], [9.021, 8.56, 3.638], [3.529, 4.429, 1.175], [9.7, 10.063, 6.025], [10.347, 9.685, 8.478], [0.136, 6.006, 2.467], [10.59, 7.962, 0.036], [6.765, 8.525, 5.473], [8.801, 10.307, 10.627], [6.728, 9.052, 1.829], [6.526, 2.258, 5.382], [2.07, 3.726, 9.712], [1.21, 8.997, 2.813], [9.684, 0.593, 2.799], [1.356, 2.1, 1.295], [3.911, 9.991, 3.406], [1.601, 7.562, 7.666], [9.222, 7.19, 8.432]], "Y": [[4.2, 4.82, 3.491], [1.633, 7.295, 1.432], [2.098, 1.571, 9.763], [7.834, 0.357, 1.722], [5.185, 0.973, 3.886], [10.381, 2.627, 2.668], [5.118, 2.913, 7.077], [5.35, 8.87, 0.147], [2.21, 8.676, 9.405], [7.666, 0.319, 5.975], [2.362, 10.657, 1.956], [2.967, 8.266, 4.442], [3.075, 5.906, 6.921], [9.026, 6.3, 3.651], [8.408, 3.122, 9.373]]}}, "run_times": ["melt and quench on the learned potential PET-MAD-S 1.6 (with VASP's single points, to correct its pressure), 6 runs (97 to 100 atoms): 5,057 to 8,276 s each on 4 vCPUs (AMD EPYC).", "r²SCAN+rVV10 relaxation in VASP, 6 runs (97 to 100 atoms): 332 to 543 s each on 16 vCPUs (AMD EPYC, Intel Xeon).", "r²SCAN response to a field in VASP, 4 runs (97 to 100 atoms): 880 to 1,687 s each on 16 vCPUs (AMD EPYC, Intel Xeon).", "r²SCAN+rVV10 force constants in VASP, 4 runs (97 to 100 atoms): 575 to 1,108 s each on 16 vCPUs (AMD EPYC, Intel Xeon).", "r²SCAN+rVV10 elastic constants in VASP, 5 runs (97 to 100 atoms): 850 to 1,670 s each on 16 vCPUs (AMD EPYC, Intel Xeon).", "HSE06 levels in VASP, 4 runs (97 to 100 atoms): 196 to 297 s each on 16 vCPUs (AMD EPYC).", "r²SCAN optical spectrum in VASP, 4 runs (97 to 100 atoms): 575 to 663 s each on 16 vCPUs (AMD EPYC, Intel Xeon).", "r²SCAN+rVV10 elastic constants in VASP, with no result: 1,003 s on 16 vCPUs (AMD EPYC)."]}